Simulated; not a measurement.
{"formula": "Pt3Sb", "space_group": "Cmmm", "property": "plasma frequency and Fermi velocity", "method": {"name": "r²SCAN", "program": "The DFT code and BoltzTraP2 26.3.1", "known_error": "In our tests on 28 metals, its plasma frequencies missed the measured ones by 13% in the median and were mostly too high, most of all in the magnets Fe and FeSn, at 1.7 and 2.6 times the measured."}, "notes": ["BoltzTraP2 interpolated the bands from 468 irreducible k-points. The sums over the Fermi surface are at 300 K, without spin–orbit coupling. The plasma frequency is Drude's, unscreened. All electrons are taken to have one mean free path λ, which isn't calculated. Correlations that make electrons heavier are left out."], "values": {"plasma_frequency_eV": 4.09, "rms_fermi_velocity_1e5_m_per_s": 4.25, "resistivity_times_mean_free_path_1e-16_ohm_m2": 13.7, "lowest_plasma_frequency_eV": 3.96, "highest_plasma_frequency_eV": 4.17, "resistivity_times_mean_free_path_along_best_axis_1e-16_ohm_m2": 12.4, "resistivity_times_mean_free_path_along_worst_axis_1e-16_ohm_m2": 14.9}, "structure": {"cell": {"a": 5.455, "b": 6.98, "c": 3.567}, "sites": [["Pt", "2a", 0, 0, 0], ["Pt", "4f", 0.25, 0.25, 0.5], ["Sb", "2b", 0.5, 0, 0]], "relaxed_in": "r²SCAN", "starting_structure": "a calculated one from the Alexandria database"}, "ground_state": {"method": "r²SCAN", "program": "dft", "energy_above_hull_meV_per_atom": 122, "magnetic_order": "none"}, "notes_on_the_results": {"notes": ["The plasma frequency is 4.17 eV along b, 4.13 along c and 3.96 along a, with a root mean square of 4.09. On their own k-mesh, these sums have 0.60 states per eV and atom at the Fermi level.", "The resistivity times λ is 12.4 × 10⁻¹⁶ Ω m² along a, 14.1 along c and 14.9 along b, with a harmonic mean of 13.7.", "The remaining notes are on the crystal's structure and ground state.", "Another structure of this formula, one from the Materials Project in space group I4/mmm, lies 43 meV per atom below the crystal."]}, "run_times": {"this_property": ["r²SCAN single point with band energies, 3 runs (4 atoms, 648 k-points): from 10 s (bands at 200 k-points) to 18 s (bands at 468 k-points) on 4 vCPUs (Intel Xeon), summing to 44 s.", "BoltzTraP2, band interpolation and Boltzmann transport, 2 runs (4 atoms, 5 bands): 5 s (200 irreducible k-points) and 5 s (468 irreducible k-points) on 4 vCPUs (AMD EPYC).", "Together these used 3.6 vCPU-minutes."]}}